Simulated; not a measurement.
{"property": "hyperfine couplings of a paramagnetic defect, as ESR and ENDOR would see them", "host": "diamond", "formula": "C", "defect": "Ge on a site of C next to S on a site of C", "symbol": "Ge_C–S_C", "charge": -1, "spin_S": "1/2", "method": "Every coupling is calculated by DFT, and not measured, in the plane-wave PAW program VASP 6.6.1 (a patched build), with the tensors as in Szász, Hornos, Marsman and Gali (Phys. Rev. B 88, 075202). Each is under its method's name: the screened hybrid HSE06; DD-PBE0, an unscreened hybrid with a share of 1/ε∞ = 0.173 of exact exchange (with ε∞ from r²SCAN in our DFT code); the meta-GGA r²SCAN; or the GGA PBEsol. With less exact exchange a trapped carrier tends to spread further. The cell has 216 sites, on r²SCAN's lattice from our DFT code, with the Γ point alone, a cutoff of 400 eV and the PAW files C, Ge_d_GW and S_GW. The starting structure and the spin came from an earlier search over sites, shapes and spins, in r²SCAN and HSE06 in our DFT code. HSE06 relaxed it at that spin, aiming at forces under 0.05 eV/Å. Each method was then made self-consistent at that one structure and spin, from HSE06's orbitals. The contact term includes VASP's perturbative term for the core's polarisation at C, which VASP finds with a GGA's potential in every method. It leaves out the frozen core's polarisation at Ge and S. The calculation is scalar-relativistic, with no spin–orbit coupling, and so has no g shift and no orbital term. It has no vibrations either. Nuclear spins, moments and abundances are from EasySpin's table, after Stone (IAEA INDC(NDS)-0658 and 0650).", "lab_check": "For nuclei other than transition-metal guests' own, the method passed its check against 73 measured couplings of 45 centres: HSE06's median error in a coupling's size was 7%, with 65 within 30%. DD-PBE0's was 7%, r²SCAN's 10% and PBEsol's 19%. HSE06's median error in 16 measured quadrupole couplings' sizes was 8%, and 58 of 71 centres had the point group of their source's model. Signs weren't checked, and many of the measured values were read from abstracts or from others' tables. Another 8 measured centres have no finished calculation.", "known_error": "In tests in HSE06 on a few centres, the largest coupling of the atom with the most spin changed by up to 7% in a cell twice as large (5 centres, in SiC, AlN, Si₃N₄ and HfO₂), by up to 3% with a higher cutoff and finer grids (9 centres), and by under 1% when relaxed further (10). In the first two of those tests, weaker couplings changed by up to 11% and 6%. All of those were at the Γ point. For five more centres in smaller cells of InGaZnO₄, In₂O₃ and ZnO, three of them at a mean-value point, the higher cutoff and finer grids changed none by over 4%. In narrower gaps the spin reaches further, and the errors are larger: for Se⁺ in Si, in PBEsol, 512 sites on a mesh changed the nearest Si's coupling by about 20%, and a weaker one by over a factor of two. Each PAW file was tested on a few small radicals or free ions, against all-electron X2C in PySCF in the same functional, with the coupling's operator by our own code. Each isotope below has VASP's error in a for the worst test with s-like spin, and for the worst with pure p or d spin, whose a comes from polarisation alone, where there was such a test. Those errors are percentages of the all-electron HSE06 value, and a positive one lies on the side away from zero. With p or d spin, much of r²SCAN's and PBEsol's difference from HSE06 in a is this error in the core's treatment, so b and the atoms' spins compare the functionals more fairly. The field gradients weren't tested in that way. Quadrupole couplings of B, Zn, Ga, Ge and In may be somewhat off. Searching 61 defects again, with three times the random moves, found a lower state at 7 of their 183 stable charges (4%).", "definitions": "Couplings are for H = S·A·I, with the state's whole spin S, and include the sign of the isotope's magnetic moment. The isotropic part a is the contact term. The axial part b is half of the dipolar principal value of largest size, so an axial tensor has a + 2b along its axis and a − b across it. At g = 2, 28.0 MHz splits a line by 1 mT. Vzz is the electric field gradient's principal value of largest size, and η is |Vxx − Vyy|/|Vzz|. In the methods other than HSE06, b and Vzz are from the principal values whose axes lie nearest to HSE06's. An atom's spin is the net spin, in electrons, of all the space that is nearer to it than to any other atom, so a vacancy's is shared among its neighbours. The parts by angular momentum are those within its PAW sphere, which misses much of a diffuse orbital and can take in some of a neighbour's. Places are in Å from the defect's middle. They and the axes are in the Cartesian frame of the primitive cell below. A small v is a vacancy.", "structure_in_HSE06": {"in_words": "One S lies 0.51 Å from a 4-fold site of C, with 5 C at 1.71 to 2.21 Å and 1 Ge at 1.98 Å. One Ge lies on a 4-fold site of C, with 3 C at 1.77 to 1.78 Å and 1 S at 1.98 Å. Those two atoms are 1.98 Å apart.", "atoms_as_element_x_y_z_spin": ["S -0.51 0.51 -0.67 0.27", "Ge 0.51 -0.51 0.67 0.01", "C 0.77 1.52 -1.21 0.02", "C -1.52 -0.77 -1.21 0.02", "C 1.53 -1.53 -0.35 0.00", "C 1.52 0.54 1.69 0.00", "C -0.54 -1.52 1.69 0.00", "C -1.40 1.40 0.84 0.33"]}, "spin_on_all_atoms_by_element": {"HSE06": {"C": 0.72, "Ge": 0.01, "S": 0.27}, "DD-PBE0": {"C": 0.73, "Ge": 0.01, "S": 0.26}, "r²SCAN": {"C": 0.74, "Ge": 0.01, "S": 0.26}, "PBEsol": {"C": 0.76, "Ge": 0.01, "S": 0.23}}, "isotopes": {"³³S": {"I": "3/2", "γ/2π_MHz/T": 3.272, "Q_barn": -0.0678, "natural_abundance_percent": 0.76, "tests_on_radicals": {"with s-like spin": {"all_electron_a_in_HSE06_MHz": 230, "VASP's_error_percent": {"HSE06": 1, "r²SCAN": -3, "PBEsol": 3}}, "with pure p spin": {"all_electron_a_in_HSE06_MHz": 34.3, "VASP's_error_percent": {"HSE06": -1, "r²SCAN": -18, "PBEsol": 18}}, "VASP's_error_in_b_in_HSE06_percent": 0}}, "⁷³Ge": {"I": "9/2", "γ/2π_MHz/T": -1.49, "Q_barn": -0.19, "natural_abundance_percent": 7.73, "tests_on_radicals": {"with s-like spin": {"all_electron_a_in_HSE06_MHz": -209, "VASP's_error_percent": {"HSE06": -3, "r²SCAN": -4, "PBEsol": 0}}, "with pure p spin": {"all_electron_a_in_HSE06_MHz": -60.2, "VASP's_error_percent": {"HSE06": -12, "r²SCAN": -18, "PBEsol": 1}}, "VASP's_error_in_b_in_HSE06_percent": -1}}, "¹³C": {"I": "1/2", "γ/2π_MHz/T": 10.708, "natural_abundance_percent": 1.07, "tests_on_radicals": {"with s-like spin": {"all_electron_a_in_HSE06_MHz": 288, "VASP's_error_percent": {"HSE06": 1, "r²SCAN": 9, "PBEsol": 5}}, "with pure p spin": {"all_electron_a_in_HSE06_MHz": 83.2, "VASP's_error_percent": {"HSE06": 5, "r²SCAN": 40, "PBEsol": 19}}, "VASP's_error_in_b_in_HSE06_percent": 3}}}, "about_the_shells": "No symmetry was imposed on the runs. The approximate point group has those of the crystal's operations that keep the nearby atoms within 0.07 Å (0.2 Å in a flexible network, if its bonds match), and the main spins and their couplings within 15%, in HSE06 or on a mesh if one was run. Spins and tensors are averaged over it, since the supercell and its k-point often have less symmetry than the defect. Where they split like nuclei by more than that, the group found is too low. A shell is the nuclei of one element that lie about as far from the defect's middle and whose principal values match within about 5% of the largest, by symmetry or by chance. Its values are their mean, and its place, neighbours and axis are those of one of them. Only the defect's own atoms, those with the most spin and the most strongly coupled are given, and none that lies nearly as close to the defect's image in the next cell. The values are for one frozen structure, whose spin can be gathered on fewer atoms than ESR finds. A real centre that hops or tunnels between like distortions shows their average, and one on another of the host's sites may differ.", "approximate_point_group": "Cs", "shells": [{"nucleus": "³³S", "count": 1, "role": "the defect's own", "place_Å": "-0.51 0.51 -0.67", "from_the_nearest_atom_with_the_most_spin_Å": 1.97, "neighbours": "3 C at 1.71 to 1.97 Å and 1 Ge at 1.98 Å", "spin_on_each_atom": {"HSE06": 0.268, "DD-PBE0": 0.26, "r²SCAN": 0.256, "PBEsol": 0.227}, "spin_in_its_sphere_in_HSE06": {"s": 0.025, "p": 0.156, "d": 0.039}, "isotropic_a_MHz": {"HSE06": 121, "DD-PBE0": 111, "r²SCAN": 120, "PBEsol": 92.5}, "axial_b_MHz": {"HSE06": 27.2, "DD-PBE0": 26.3, "r²SCAN": 24.8, "PBEsol": 22.8}, "principal_values_in_HSE06_MHz": [175, 93.7, 93.6], "axis_of_b_in_HSE06": "-0.57 0.57 0.60", "quadrupole_coupling_eQVzz/h_MHz": {"HSE06": -19.0, "DD-PBE0": -18.0, "r²SCAN": -18.0, "PBEsol": -14.6}, "η_in_HSE06": 0.2}, {"nucleus": "⁷³Ge", "count": 1, "role": "the defect's own", "place_Å": "0.51 -0.51 0.67", "from_the_nearest_atom_with_the_most_spin_Å": 2.71, "neighbours": "3 C at 1.77 to 1.78 Å and 1 S at 1.98 Å", "spin_on_each_atom": {"HSE06": 0.007, "DD-PBE0": 0.007, "r²SCAN": 0.006, "PBEsol": 0.008}, "spin_in_its_sphere_in_HSE06": {"s": 0.004, "p": -0.001, "d": 0.003}, "isotropic_a_MHz": {"HSE06": -14.5, "DD-PBE0": -15.1, "r²SCAN": -15.7, "PBEsol": -17.4}, "axial_b_MHz": {"HSE06": -0.33, "DD-PBE0": -0.29, "r²SCAN": -0.35, "PBEsol": -0.19}, "principal_values_in_HSE06_MHz": [-15.2, -14.4, -14.0], "axis_of_b_in_HSE06": "0.69 -0.69 -0.19", "quadrupole_coupling_eQVzz/h_MHz": {"HSE06": -13.1, "DD-PBE0": -13.7, "r²SCAN": -14.8, "PBEsol": -16.5}, "η_in_HSE06": 0.56}, {"nucleus": "¹³C", "count": 1, "role": "the one with the most spin in HSE06", "place_Å": "-1.40 1.40 0.84", "neighbours": "3 C at 1.50 Å and 1 S at 1.97 Å", "spin_on_each_atom": {"HSE06": 0.327, "DD-PBE0": 0.312, "r²SCAN": 0.316, "PBEsol": 0.261}, "spin_in_its_sphere_in_HSE06": {"s": 0.033, "p": 0.207}, "isotropic_a_MHz": {"HSE06": 205, "DD-PBE0": 192, "r²SCAN": 214, "PBEsol": 154}, "core's_part_of_a_in_HSE06_MHz": -43.9, "axial_b_MHz": {"HSE06": 37.9, "DD-PBE0": 36.3, "r²SCAN": 37.9, "PBEsol": 30.1}, "principal_values_in_HSE06_MHz": [281, 168, 166], "axis_of_b_in_HSE06": "-0.55 0.55 0.62"}, {"nucleus": "¹³C", "count": 1, "place_Å": "0.50 -0.50 -2.84", "from_the_nearest_atom_with_the_most_spin_Å": 4.56, "neighbours": "4 C at 1.53 to 1.59 Å", "spin_on_each_atom": {"HSE06": 0.019, "DD-PBE0": 0.019, "r²SCAN": 0.018, "PBEsol": 0.019}, "spin_in_its_sphere_in_HSE06": {"s": 0.007}, "isotropic_a_MHz": {"HSE06": 55.5, "DD-PBE0": 57.0, "r²SCAN": 59.4, "PBEsol": 61.7}, "core's_part_of_a_in_HSE06_MHz": 1.7, "axial_b_MHz": {"HSE06": -0.33, "DD-PBE0": -0.31, "r²SCAN": -0.37, "PBEsol": -0.23}, "principal_values_in_HSE06_MHz": [55.9, 55.8, 54.9], "axis_of_b_in_HSE06": "0.70 -0.70 -0.13"}, {"nucleus": "¹³C", "count": 1, "place_Å": "-2.18 2.18 -0.17", "from_the_nearest_atom_with_the_most_spin_Å": 1.5, "neighbours": "4 C at 1.50 to 1.58 Å", "spin_on_each_atom": {"HSE06": 0.008, "DD-PBE0": 0.009, "r²SCAN": 0.007, "PBEsol": 0.011}, "spin_in_its_sphere_in_HSE06": {"s": 0.006, "p": -0.006}, "isotropic_a_MHz": {"HSE06": 50.3, "DD-PBE0": 52.7, "r²SCAN": 51.3, "PBEsol": 58.7}, "core's_part_of_a_in_HSE06_MHz": 3.08, "axial_b_MHz": {"HSE06": 1.12, "DD-PBE0": 1.08, "r²SCAN": 1.07, "PBEsol": 0.94}, "principal_values_in_HSE06_MHz": [52.6, 49.4, 49.1], "axis_of_b_in_HSE06": "0.71 -0.71 0.01"}, {"nucleus": "¹³C", "count": 2, "place_Å": "-3.07 1.26 2.49", "from_the_nearest_atom_with_the_most_spin_Å": 2.36, "neighbours": "4 C at 1.53 to 1.55 Å", "spin_on_each_atom": {"HSE06": 0.018, "DD-PBE0": 0.018, "r²SCAN": 0.017, "PBEsol": 0.017}, "spin_in_its_sphere_in_HSE06": {"s": 0.003, "p": 0.005}, "isotropic_a_MHz": {"HSE06": 26.0, "DD-PBE0": 25.5, "r²SCAN": 26.8, "PBEsol": 23.8}, "core's_part_of_a_in_HSE06_MHz": -0.34, "axial_b_MHz": {"HSE06": 1.25, "DD-PBE0": 1.18, "r²SCAN": 1.21, "PBEsol": 0.93}, "principal_values_in_HSE06_MHz": [28.5, 24.9, 24.7], "axis_of_b_in_HSE06": "-0.40 0.72 0.56"}, {"nucleus": "¹³C", "count": 2, "place_Å": "-0.43 -1.48 -2.01", "from_the_nearest_atom_with_the_most_spin_Å": 4.17, "neighbours": "4 C at 1.51 to 1.59 Å", "spin_on_each_atom": {"HSE06": 0.014, "DD-PBE0": 0.014, "r²SCAN": 0.012, "PBEsol": 0.014}, "spin_in_its_sphere_in_HSE06": {"s": 0.003, "p": -0.001}, "isotropic_a_MHz": {"HSE06": 23.1, "DD-PBE0": 23.3, "r²SCAN": 22.2, "PBEsol": 23.3}, "core's_part_of_a_in_HSE06_MHz": 1.04, "axial_b_MHz": {"HSE06": -0.41, "DD-PBE0": -0.38, "r²SCAN": -0.38, "PBEsol": -0.3}, "principal_values_in_HSE06_MHz": [23.9, 23.1, 22.3]}, {"nucleus": "¹³C", "count": 2, "place_Å": "-1.29 -2.35 -2.90", "from_the_nearest_atom_with_the_most_spin_Å": 5.3, "neighbours": "4 C at 1.51 to 1.55 Å", "spin_on_each_atom": {"HSE06": 0.011, "DD-PBE0": 0.011, "r²SCAN": 0.011, "PBEsol": 0.011}, "spin_in_its_sphere_in_HSE06": {"s": 0.003, "p": 0.005}, "isotropic_a_MHz": {"HSE06": 19.1, "DD-PBE0": 19.0, "r²SCAN": 19.5, "PBEsol": 18.8}, "core's_part_of_a_in_HSE06_MHz": -0.68, "axial_b_MHz": {"HSE06": 1.03, "DD-PBE0": 1.01, "r²SCAN": 1.05, "PBEsol": 0.9}, "principal_values_in_HSE06_MHz": [21.1, 18.2, 17.9], "axis_of_b_in_HSE06": "0.67 0.49 0.55"}], "agreement_between_methods": {"about": "Each is against HSE06. The overlap is 1 − Σ|s − s′|/Σ(|s| + |s′|) over all atoms, and is 1 where their spins are the same. The counts and the mean are over the shells above that have a principal value of 5 MHz or more in HSE06, and the mean is of the changes' sizes, in the principal value whose axis lies nearest to that of HSE06's largest.", "DD-PBE0": {"overlap_of_the_atoms'_spins": 0.98, "shells_with_the_same_sign_of_a": "8 of 8", "same_strongest_shell": true, "mean_change_in_the_largest_principal_value_percent": 3}, "r²SCAN": {"overlap_of_the_atoms'_spins": 0.96, "shells_with_the_same_sign_of_a": "8 of 8", "same_strongest_shell": true, "mean_change_in_the_largest_principal_value_percent": 4}, "PBEsol": {"overlap_of_the_atoms'_spins": 0.89, "shells_with_the_same_sign_of_a": "8 of 8", "same_strongest_shell": true, "mean_change_in_the_largest_principal_value_percent": 13}}, "host_crystal": {"space_group": "Fd-3m", "primitive_cell_Å": ["0.0000 1.7799 -1.7799", "-1.7799 -1.7799 0.0000", "0.0000 1.7799 1.7799"], "supercell_matrix": [[-3, 0, 3], [-3, 0, -3], [-3, -6, -3]], "nearest_image_Å": 10.7}, "run_times": ["a rough start in PBEsol or PBEsol+U, an HSE06 relaxation, and the couplings in HSE06 and then in the three other methods, in VASP (216 atoms): 4,886 s on 16 vCPUs (Intel Xeon)."]}